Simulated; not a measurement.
{"formula": "CsHoSiS4", "space_group": "P2_12_12_1", "property": "phonon spectrum", "method": {"name": "harmonic phonons by finite displacements in r²SCAN+rVV10", "program": "Our DFT code for the forces and phonopy 4.13 for the interpolation, with our own scripts for the force constants and sums", "known_error": "In our tests of r²SCAN on insulators without moments, the highest optical frequency at Γ, without any longitudinal shift, was typically 1.3% from the measured one (91 crystals) and the entropy at 298 K 1.2% (62), with nine in ten within about 6 and 4%, but one soft polar mode was 30% too low."}, "notes": ["The force constants are from frozen waves at 8 distinct wavevectors, on a superlattice that is at least 12 Å across.", "The LO–TO splitting is from Born charges and ε∞ found by perturbation theory in our DFT code with r²SCAN.", "The optical frequencies at Γ are without the shift of the longitudinal modes.", "The sums over the modes are given whether or not the crystal survives to each temperature, and leave out anharmonicity and thermal expansion.", "The sums also lack the part of the 4f electrons that are held in the core.", "An instability between the calculated wavevectors could be missed, as could a weak one to a uniform strain.", "The Debye temperature is that of a Debye spectrum with the same mean frequency, and can lie far from the usual one, which rests on the sound waves.", "The dispersion's lines are in the reciprocal axes of the conventional cell, and run from Γ up to the wave that doubles the primitive cell. A point with * is interpolated, which is least sure for the lowest branches, and can make a real mode imaginary. At ζ = 0 the longitudinal modes have their shift for that direction.", "Wavevectors q are in the reciprocal axes of the conventional cell.", "Our tests of these vibrations against measurement had no crystal with a partly filled 4f shell in the core.", "The remaining notes are on the crystal's structure and ground state.", "Ho is calculated as trivalent, with its 4f electrons held in the core, so their moment and levels are left out. Its PAW file is pslibrary's, regenerated with an added f projector that was set by agreement with VASP.", "The gap in r²SCAN+rVV10 is usually too narrow, but the 4f levels that are left out, above all Pr's and Tb's, can really lie inside a wide gap, and make the real one narrower still."], "values": {"has_imaginary_modes": false, "highest_frequency_cm-1": 589, "optical_frequencies_at_gamma_cm-1": [19, 25, 31, 37, 40, 41, 43, 50, 54, 55, 58, 66, 70, 81, 82, 84, 85, 86, 87, 89, 89, 104, 104, 128, 128, 137, 137, 146, 146, 148, 150, 152, 153, 154, 159, 159, 159, 169, 173, 179, 179, 189, 189, 194, 195, 208, 208, 226, 226, 229, 229, 242, 242, 254, 254, 264, 268, 278, 278, 281, 281, 294, 295, 299, 302, 408, 408, 411, 411, 501, 501, 504, 505, 540, 540, 547, 550, 564, 565, 569, 572], "highest_longitudinal_frequency_at_gamma_cm-1": 589, "frequencies_at_zone_boundary_cm-1": {"q = (0, 0, 1/2)": [12, 12, 16, 16, 32, 32, 35, 35, 40, 40, 49, 49, 57, 57, 68, 68, 82, 82, 86, 86, 89, 89, 91, 91, 104, 104, 128, 128, 137, 137, 146, 146, 151, 151, 153, 153, 159, 159, 160, 160, 174, 174, 179, 179, 189, 189, 195, 195, 208, 208, 227, 227, 229, 229, 242, 242, 254, 254, 268, 268, 278, 278, 281, 281, 294, 294, 302, 302, 408, 408, 411, 411, 501, 501, 505, 505, 540, 540, 550, 550, 566, 566, 574, 574], "q = (0, 1/2, 0)": [34, 34, 36, 36, 49, 49, 54, 54, 59, 59, 60, 60, 62, 62, 67, 67, 73, 73, 80, 80, 82, 82, 85, 85, 135, 135, 137, 137, 139, 139, 139, 139, 147, 147, 148, 148, 158, 158, 160, 160, 182, 182, 182, 182, 203, 203, 204, 204, 220, 220, 222, 222, 238, 238, 238, 238, 258, 258, 258, 258, 283, 283, 283, 283, 286, 286, 288, 288, 405, 405, 405, 405, 516, 516, 519, 519, 542, 542, 542, 542, 560, 560, 564, 564], "q = (0, 1/2, 1/2)": [34, 34, 36, 36, 51, 51, 52, 52, 59, 59, 60, 60, 62, 62, 65, 65, 74, 74, 80, 80, 83, 83, 85, 85, 135, 135, 136, 136, 139, 139, 140, 140, 147, 147, 148, 148, 158, 158, 160, 160, 182, 182, 182, 182, 203, 203, 204, 204, 221, 221, 221, 221, 238, 238, 238, 238, 258, 258, 258, 258, 283, 283, 283, 283, 286, 286, 288, 288, 405, 405, 405, 405, 516, 516, 519, 519, 542, 542, 542, 542, 560, 560, 563, 563], "q = (1/2, 1/2, 0)": [34, 34, 34, 34, 57, 57, 59, 59, 63, 63, 65, 65, 72, 72, 73, 73, 75, 75, 76, 76, 92, 92, 93, 93, 127, 127, 128, 128, 136, 136, 136, 136, 152, 152, 152, 152, 163, 163, 163, 163, 186, 186, 187, 187, 200, 200, 200, 200, 220, 220, 220, 220, 240, 240, 240, 240, 244, 244, 244, 244, 281, 281, 282, 282, 295, 295, 295, 295, 404, 404, 404, 404, 516, 516, 516, 516, 539, 539, 540, 540, 569, 569, 570, 570], "q = (1/2, 1/2, 1/2)": [34, 34, 34, 34, 58, 58, 58, 58, 64, 64, 64, 64, 73, 73, 73, 73, 75, 75, 75, 75, 92, 92, 92, 92, 127, 127, 127, 127, 136, 136, 136, 136, 152, 152, 152, 152, 163, 163, 163, 163, 187, 187, 187, 187, 200, 200, 200, 200, 220, 220, 220, 220, 240, 240, 240, 240, 244, 244, 244, 244, 282, 282, 282, 282, 295, 295, 295, 295, 404, 404, 404, 404, 516, 516, 516, 516, 539, 539, 539, 539, 569, 569, 569, 569], "q = (1/2, 0, 0)": [34, 34, 38, 38, 42, 42, 47, 47, 50, 50, 53, 53, 65, 65, 70, 70, 79, 79, 80, 80, 90, 90, 94, 94, 107, 107, 127, 127, 138, 138, 139, 139, 154, 154, 156, 156, 160, 160, 169, 169, 169, 169, 172, 172, 194, 194, 194, 194, 204, 204, 223, 223, 233, 233, 238, 238, 251, 251, 252, 252, 277, 277, 292, 292, 301, 301, 307, 307, 408, 408, 409, 409, 500, 500, 507, 507, 539, 539, 548, 548, 574, 574, 586, 586], "q = (1/2, 0, 1/2)": [36, 36, 36, 36, 43, 43, 47, 47, 52, 52, 57, 57, 57, 57, 74, 74, 78, 78, 79, 79, 91, 91, 94, 94, 107, 107, 127, 127, 138, 138, 138, 138, 154, 154, 156, 156, 160, 160, 169, 169, 169, 169, 172, 172, 194, 194, 194, 194, 204, 204, 223, 223, 233, 233, 238, 238, 251, 251, 252, 252, 277, 277, 292, 292, 301, 301, 307, 307, 408, 408, 409, 409, 500, 500, 507, 507, 539, 539, 548, 548, 574, 574, 586, 586]}, "dispersion_cm-1": {"(ζ, 0, 0)": {"ζ = 0": [0, 0, 0, 19, 25, 31, 40, 41, 41, 43, 50, 54, 55, 58, 66, 70, 81, 82, 84, 85, 87, 87, 89, 89, 103, 104, 128, 128, 137, 137, 145, 146, 148, 152, 153, 154, 158, 159, 159, 166, 169, 179, 179, 189, 189, 193, 195, 195, 208, 208, 226, 228, 229, 229, 242, 242, 254, 254, 264, 270, 278, 278, 281, 293, 294, 295, 299, 309, 408, 408, 411, 411, 501, 501, 504, 505, 539, 540, 547, 563, 564, 565, 569, 589], "ζ = 1/4*": [22, 26, 30, 35, 36, 37, 40, 44, 51, 53, 54, 54, 56, 59, 67, 69, 78, 81, 82, 83, 84, 85, 95, 96, 104, 105, 127, 127, 136, 137, 142, 143, 151, 152, 154, 155, 159, 162, 163, 165, 170, 176, 176, 179, 193, 194, 194, 197, 207, 207, 224, 224, 233, 233, 238, 239, 248, 253, 258, 261, 275, 279, 292, 293, 295, 296, 306, 309, 408, 408, 411, 411, 500, 500, 506, 506, 539, 539, 549, 552, 568, 573, 578, 588], "ζ = 1/2": [34, 34, 38, 38, 42, 42, 47, 47, 50, 50, 53, 53, 65, 65, 70, 70, 79, 79, 80, 80, 90, 90, 94, 94, 107, 107, 127, 127, 138, 138, 139, 139, 154, 154, 156, 156, 160, 160, 169, 169, 169, 169, 172, 172, 194, 194, 194, 194, 204, 204, 223, 223, 233, 233, 238, 238, 251, 251, 252, 252, 277, 277, 292, 292, 301, 301, 307, 307, 408, 408, 409, 409, 500, 500, 507, 507, 539, 539, 548, 548, 574, 574, 586, 586]}, "(0, ζ, 0)": {"ζ = 0": [0, 0, 0, 19, 25, 31, 37, 40, 41, 43, 50, 55, 55, 58, 66, 70, 81, 82, 84, 85, 87, 87, 89, 89, 104, 119, 128, 128, 137, 141, 145, 146, 148, 150, 152, 153, 154, 159, 159, 162, 169, 173, 179, 182, 189, 193, 195, 195, 208, 210, 226, 227, 229, 235, 242, 242, 254, 259, 264, 268, 278, 281, 281, 283, 294, 295, 299, 302, 408, 408, 411, 411, 501, 504, 505, 525, 539, 545, 547, 550, 564, 565, 569, 572], "ζ = 1/4*": [21, 26, 32, 33, 38, 40, 40, 44, 48, 51, 59, 60, 61, 64, 64, 69, 77, 78, 79, 83, 84, 84, 87, 87, 120, 125, 136, 136, 137, 137, 145, 146, 147, 148, 152, 153, 155, 158, 159, 162, 173, 174, 184, 184, 196, 196, 197, 197, 213, 213, 225, 226, 233, 235, 241, 242, 256, 258, 262, 264, 279, 282, 282, 283, 289, 291, 294, 296, 406, 406, 408, 409, 509, 511, 512, 524, 540, 544, 545, 546, 561, 562, 566, 567], "ζ = 1/2": [34, 34, 36, 36, 49, 49, 54, 54, 59, 59, 60, 60, 62, 62, 67, 67, 73, 73, 80, 80, 82, 82, 85, 85, 135, 135, 137, 137, 139, 139, 139, 139, 147, 147, 148, 148, 158, 158, 160, 160, 182, 182, 182, 182, 203, 203, 204, 204, 220, 220, 222, 222, 238, 238, 238, 238, 258, 258, 258, 258, 283, 283, 283, 283, 286, 286, 288, 288, 405, 405, 405, 405, 516, 516, 519, 519, 542, 542, 542, 542, 560, 560, 564, 564]}, "(0, 0, ζ)": {"ζ = 0": [0, 0, 0, 19, 25, 31, 37, 40, 41, 43, 50, 54, 55, 58, 66, 70, 81, 82, 84, 86, 87, 89, 89, 95, 103, 104, 128, 128, 137, 137, 145, 146, 150, 151, 152, 153, 159, 159, 159, 160, 173, 175, 179, 179, 189, 189, 195, 195, 208, 208, 227, 227, 229, 229, 242, 242, 254, 254, 268, 269, 278, 278, 281, 281, 294, 295, 302, 303, 408, 408, 411, 411, 501, 501, 505, 505, 539, 540, 550, 551, 564, 569, 572, 576], "ζ = 1/4*": [6, 8, 16, 17, 22, 32, 36, 40, 41, 45, 45, 52, 56, 58, 67, 70, 81, 82, 86, 86, 87, 89, 89, 94, 104, 104, 128, 128, 137, 137, 146, 146, 150, 151, 153, 153, 159, 159, 159, 160, 173, 175, 179, 179, 189, 189, 195, 195, 208, 208, 227, 227, 229, 229, 242, 242, 254, 254, 269, 269, 278, 278, 281, 281, 294, 295, 302, 303, 408, 408, 411, 411, 501, 501, 505, 505, 540, 540, 550, 551, 564, 568, 573, 575], "ζ = 1/2": [12, 12, 16, 16, 32, 32, 35, 35, 40, 40, 49, 49, 57, 57, 68, 68, 82, 82, 86, 86, 89, 89, 91, 91, 104, 104, 128, 128, 137, 137, 146, 146, 151, 151, 153, 153, 159, 159, 160, 160, 174, 174, 179, 179, 189, 189, 195, 195, 208, 208, 227, 227, 229, 229, 242, 242, 254, 254, 268, 268, 278, 278, 281, 281, 294, 294, 302, 302, 408, 408, 411, 411, 501, 501, 505, 505, 540, 540, 550, 550, 566, 566, 574, 574]}}, "density_of_states": {"bin_width_cm-1": 40, "percent_of_modes": [6, 16, 8, 14, 12, 9, 8, 8, 0, 0, 5, 0, 5, 5, 5]}, "mean_frequency_cm-1": 221, "mean_frequency_by_element_cm-1": {"Cs": 56, "Ho": 100, "Si": 404, "S": 247}, "debye_temperature_of_the_mean_frequency_K": 424, "widest_gap_cm-1": 95, "branch_groups": [{"branches": 24, "range_cm-1": [0, 96], "kinetic_energy_percent": {"Cs": 49, "Ho": 36, "S": 13}}, {"branches": 44, "range_cm-1": [103, 309], "kinetic_energy_percent": {"S": 83}}, {"branches": 4, "range_cm-1": [404, 411], "kinetic_energy_percent": {"S": 100}}, {"branches": 4, "range_cm-1": [500, 525], "kinetic_energy_percent": {"Si": 60, "S": 40}}, {"branches": 8, "range_cm-1": [538, 589], "kinetic_energy_percent": {"Si": 64, "S": 36}}], "zero_point_energy_meV_per_atom": 41.1, "vibrational_free_energy_meV_per_atom": {"50 K": 40, "100 K": 36, "200 K": 17, "298 K": -12, "600 K": -141, "1000 K": -369}, "vibrational_entropy_J_per_K_mol_atoms": {"50 K": 4.9, "100 K": 12.2, "200 K": 23.8, "298 K": 32.2, "600 K": 48.4, "1000 K": 60.9}, "isochoric_heat_capacity_J_per_K_mol_atoms": {"50 K": 7.4, "100 K": 13.7, "200 K": 19.6, "298 K": 22.0, "600 K": 24.1, "1000 K": 24.6}, "isochoric_specific_heat_at_298_K_J_per_g_K": 0.339, "mean_on_site_force_constant_N_per_m": {"Cs": 29, "Ho": 128, "Si": 326, "S": 145}, "rms_displacement_along_one_axis_at_298_K_Å": {"Cs": 0.163, "Ho": 0.103, "Si": 0.1, "S": 0.111}, "rms_displacement_along_one_axis_at_0_K_Å": {"Cs": 0.051, "Ho": 0.037, "Si": 0.048, "S": 0.054}, "rms_displacement_by_axis_at_298_K_Å": {"Cs": {"a": 0.211, "b": 0.139, "c": 0.124}, "Ho": {"a": 0.098, "b": 0.1, "c": 0.11}, "Si": {"a": 0.098, "b": 0.096, "c": 0.106}, "S": {"a": 0.111, "b": 0.11, "c": 0.113}}}, "structure": {"cell": {"a": 6.283, "b": 6.644, "c": 17.547}, "sites": [["Cs", "4a", -0.0002, 0.0101, 0.0311], ["Ho", "4a", 0.2076, 0.5183, 0.7281], ["Si", "4a", 0.2099, 0.0202, 0.3328], ["S", "4a", 0.0564, 0.5154, 0.0952], ["S", "4a", 0.0648, 0.7469, 0.8533], ["S", "4a", 0.1029, 0.246, 0.8443], ["S", "4a", 0.1072, 0.0756, 0.2198]], "relaxed_in": "r²SCAN+rVV10", "starting_structure": "a measured one from the Crystallography Open Database"}, "ground_state": {"method": "r²SCAN+rVV10", "program": "our DFT code", "energy_above_hull_meV_per_atom": 0, "magnetic_order_without_4f_moments": "none"}, "notes_on_the_results": {"notes": ["The zone's boundary is listed only where a wave doubles the cell. The softest mode there has 40% of its kinetic energy on Ho, 30% on S and 23% on Cs, and moves the atoms mostly along a.", "The remaining notes are on the crystal's structure and ground state.", "An estimate puts this formula's other structure higher. It rests on a stored DFT result in our DFT code's r²SCAN, shifted by a fit to the scale of our DFT code's r²SCAN+rVV10. Only the shift depends on a structure that a learned potential relaxed."]}, "run_times": {"this_property": ["Our DFT code, r²SCAN+rVV10 single point, 191 runs: from 14 s (28 atoms, 32 k-points) to 46 s (56 atoms, 16 k-points) on 16 vCPUs, summing to 1.7 h.", "Our DFT code, r²SCAN DFPT permittivity and Born charges with their ground state (28 atoms, 12 k-points, 72-point k-mesh for the field's response in a reduced basis): 4.2 min on 16 vCPUs (AMD EPYC).", "phonopy, phonon spectrum and thermal properties from given force constants (28 atoms): 5 s on 4 vCPUs (AMD EPYC).", "phonopy, phonon density of states from given force constants (28 atoms): 3 s on 4 vCPUs (AMD EPYC).", "phonopy, phonon dispersion from given force constants (28 atoms): 2 s on 4 vCPUs (AMD EPYC).", "Together these used 29 vCPU-hours."]}}